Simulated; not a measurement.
{"formula": "BeCN2", "space_group": "I-42d", "property": "point defect", "of": {"defect": "O on N's site"}, "method": {"name": "DD-RSH-CAM supercell at one k-point, with the atoms held where r²SCAN left them after a search in PBEsol, and corrected for its size", "program": "VASP 6.6.1, with our DFT code for the band gap and the permittivities, and pydefect 0.10.1 for the correction", "known_error": "Seventeen donors' levels were 0.19 eV from measured ones on average, but the six deeper than 0.1 eV were 0.4 off and the worst 1.7."}, "notes": ["Charges from +1 to −3 were calculated, in a supercell of 128 atoms whose images lie 10.9 Å apart. There, at one mean-value k-point, away from Γ, VASP relaxed 14 defect structures with PBEsol, and then, with r²SCAN, the best at each charge that the defect held. A relaxation stops, often at its first step in the second functional, once it is predicted to gain under 4 meV more in the first or 8 meV in the second, and that gain is counted. One that runs out of steps may have up to 50 meV left. The size correction (after Kumagai and Oba) uses a static permittivity of 5.3 to 9.0 by axis.", "Only the nearest neighbours are listed, so longer bonds may be left out.", "The remaining notes are on the crystal's structure and ground state.", "The gap in r²SCAN is typically 20 to 30% too narrow, by our tests."], "caution": "Some of these results are doubtful; see the notes after them.", "structure": {"cell": {"a": 7.723, "c": 5.052}, "sites": [["Be", "8d", 0.0525, 0.25, 0.125], ["C", "8d", 0.5625, 0.25, 0.125], ["N", "16e", 0.0708, 0.6977, 0.3977]], "relaxed_in": "r²SCAN", "starting_structure": "a guess, made by putting other elements into another crystal's structure, and relaxing or resizing it with learned potentials"}, "values": {"host_band_gap_eV": 7.25, "stable_charges": null, "transition_levels": [{"charges": "+1/-1", "above_valence_band_eV": 3.87, "below_conduction_band_eV": 3.38}, {"charges": "-1/-3", "above_valence_band_eV": null, "below_conduction_band_eV": null}]}, "ground_state": {"method": "r²SCAN", "program": "our DFT code", "energy_above_hull_meV_per_atom": 61, "magnetic_order": "none"}, "notes_on_the_results": {"notes": ["VASP then ran DD-RSH-CAM on five of the defect's structures and on the perfect cell, with the atoms held. Those are the states that were stable in r²SCAN or might become so, and the hybrid hasn't tested any other charge. The valence-band top is the perfect cell's highest level, moved by r²SCAN's step from its k-point to the true top, and the gap of 7.2 eV is DD-RSH-CAM's by our DFT code. DD-RSH-CAM's share of exact exchange falls from 100% at short range to 28% at long range, which is the inverse of the crystal's electronic permittivity, and is half way between at 0.3 Å.", "The study in r²SCAN has these doubts. At a charge of −3, but for the move of the conduction-band bottom to HSE06's, electrons are bound hardly more deeply than in the perfect crystal, if at all, and may lie on the host. So that charge isn't counted. Whether a charge more negative than −1 is stable isn't known, since that turns on an energy that this method can't give. The hybrid ran only on its structures, so a level beside a charge of −3 isn't settled here either.", "As the Fermi level rises through the gap, the defect's charge seems to go from +1 to −1, then −3. (+1/−1) lies 3.87 eV above the valence-band top and 3.38 eV below the conduction-band bottom. It takes more than one electron at once (negative U), and there the charge 0 lies 0.33 eV higher. (−1/−3) isn't settled, and came out 5.95 eV above the valence-band top and 1.30 eV below the conduction-band bottom. It takes more than one electron at once (negative U), and there the charge −2 lies 0.17 eV higher.", "Counting from the valence-band top, the study from r²SCAN's energies, in HSE06's gap of 5.8 eV, has (+1/−1) at 3.01 eV; (−1/−3) at 5.09 eV. That puts (+1/−1) 2.79 eV and (−1/−3) 0.72 eV below HSE06's conduction-band bottom. Not all of that study's levels are settled.", "At a charge of +1, it has 1 C at 1.20 Å, where N had 1 C at 1.22 Å, and lies 0.4 Å off the site, and one Be atom has moved 0.9 Å away from the defect's site. At a charge of −1, it has 1 C at 1.38 Å and 2 Be at 1.64 to 1.72 Å, where N had 1 C at 1.22 Å and 2 Be at 1.72 to 1.78 Å, and 2 C atoms have moved 0.7 to 0.8 Å off their sites. At a charge of −3, it has 1 C at 1.54 Å and 2 Be at 1.58 Å, where N had 1 C at 1.22 Å and 2 Be at 1.72 to 1.78 Å, and 2 C atoms have moved 0.8 to 1.0 Å off their sites.", "At a charge of +1, DD-RSH-CAM leaves a force of 1.1 eV/Å, net of any in the perfect cell, on an atom, so that state might gain up to some tenths of an eV by relaxing.", "The remaining notes are on the crystal's structure and ground state.", "The crystal lies 61 meV per atom above another structure of this formula, one from our own calculations in space group Cmc2_1."]}, "run_times": {"this_property": ["Our DFT code, r²SCAN DFPT permittivity and Born charges with their ground state (16 atoms, 81 k-points, further k-points of its own for the field's response): 10 s on 16 vCPUs (AMD EPYC).", "Our DFT code, RPA@r²SCAN dielectric matrix at one q-point with its ground state (16 atoms, 3 k-points, 629 empty bands, 150 eV screening cutoff): 14 s on 16 vCPUs (AMD EPYC).", "Our DFT code, DD-RSH-CAM single point (16 atoms, 45 k-points): 21 s on 16 vCPUs (AMD EPYC).", "Our DFT code, DD-RSH-CAM's screened stand-in single point with band energies (16 atoms, 45 k-points, bands at 3 k-points): 42 s on 16 vCPUs (AMD EPYC).", "Our DFT code, r²SCAN single point (16 atoms, 81 k-points): 6 s on 4 vCPUs (AMD EPYC).", "Our DFT code, HSE06 single point with band energies (16 atoms, 45 k-points, bands at 3 k-points): 34 s on 16 vCPUs (AMD EPYC).", "Our DFT code, r²SCAN single point with band energies (16 atoms, 6×6×6 k-mesh, bands at 4 k-points): 9 s on 4 vCPUs (AMD EPYC).", "Our DFT code, r²SCAN DFPT Γ-point phonons, permittivity and Born charges with their ground state (16 atoms, 81 k-points, further k-points of its own for the field's response): 21 s on 16 vCPUs (AMD EPYC).", "pydefect, finite-size charge corrections, 21 runs: 2 to 4 s each on 4 vCPUs (AMD EPYC), summing to 53 s.", "Its runs, timed or not, include those on the perfect crystal, and the semilocal search for the defect's structures."]}}